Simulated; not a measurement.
{"series": "Loss of Me-amd from In(Me-amd)Z2 as a radical, in the gas", "what_changes": "the ligand Z, which stays", "about": "These values are gathered from the members' own records, and the series may have further members that aren't given here. A pair of members is compared in the methods that have both. The methods disagree on it if two put it in opposite orders, each by more than any stated margin, and it's otherwise too close to tell if one is within that margin. Signs are counted likewise. A percentage is null where the mean size is within the margin. Agreement between methods doesn't show that they're right.", "quantities": [{"quantity": "the reaction's enthalpy at 298 K, in kJ/mol", "methods_and_checks": ["Single points, in Gaussian bases, on PBE0-D3(BJ) structures, with shared vibrational and spin–orbit terms. CCSD(T) is in a triple-zeta basis, with MP2's correction to quadruple zeta. A member may never have been made. The check that follows covers only the members that are marked as within it. On 36 measured main-group bond enthalpies (nearly all to H, halogens or alkyls, and none of them to Ga or In), ωB97M-V is off by a mean of 10 kJ/mol (3.1%), and passes the marks that were set beforehand."], "members": [{"member": "InMe2(Me-amd) (Z = Me)", "note": "The DFT code warned of Me-amd in CCSD(T) (reference not lowest), so that method's value is less sure.", "ωB97M-V": 353.9, "PBE0-D3(BJ)": 337.3, "r²SCAN-D4": 328.7, "ωB97M(2)": 363.6, "CCSD(T)": 359.3}, {"member": "InCl2(Me-amd) (Z = Cl)", "note": "The DFT code warned of Me-amd in CCSD(T) (reference not lowest), so that method's value is less sure.", "ωB97M-V": 341.6, "PBE0-D3(BJ)": 323.8, "r²SCAN-D4": 314.9, "ωB97M(2)": 353.4, "CCSD(T)": 347.1}, {"member": "In(Me-amd)3 (Z = Me-amd, N,N'-dimethylacetamidinato)", "ωB97M-V": 326.6, "PBE0-D3(BJ)": 309.1, "r²SCAN-D4": 300.4, "ωB97M(2)": 332.9}], "agreement": {"margin": 4.0, "all methods": {"on_each_member's_sign": {"agree": 3, "disagree": 0}, "on_each_pair's_order": {"agree": 3, "disagree": 0}}, "PBE0-D3(BJ) against ωB97M-V": {"on_each_member's_sign": {"agree": 3, "disagree": 0}, "on_each_pair's_order": {"agree": 3, "disagree": 0}, "mean_difference": -17.3, "mean_absolute_difference_as_percent_of_the_mean_size": 5.1, "mean_absolute_difference_in_changes_between_members_as_percent_of_their_mean_size": 4.4}, "r²SCAN-D4 against ωB97M-V": {"on_each_member's_sign": {"agree": 3, "disagree": 0}, "on_each_pair's_order": {"agree": 3, "disagree": 0}, "mean_difference": -26.0, "mean_absolute_difference_as_percent_of_the_mean_size": 7.6, "mean_absolute_difference_in_changes_between_members_as_percent_of_their_mean_size": 5.5}, "ωB97M(2) against ωB97M-V": {"on_each_member's_sign": {"agree": 3, "disagree": 0}, "on_each_pair's_order": {"agree": 3, "disagree": 0}, "mean_difference": 9.27, "mean_absolute_difference_as_percent_of_the_mean_size": 2.7, "mean_absolute_difference_in_changes_between_members_as_percent_of_their_mean_size": 20.1}, "CCSD(T) against ωB97M-V": {"on_each_member's_sign": {"agree": 2, "disagree": 0}, "on_each_pair's_order": {"agree": 1, "disagree": 0}, "mean_difference": 5.45, "mean_absolute_difference_as_percent_of_the_mean_size": 1.6, "mean_absolute_difference_in_changes_between_members_as_percent_of_their_mean_size": 0.8}}}]}